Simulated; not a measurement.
{"formula": "YIrZn11", "space_group": "C2/m", "property": "Bader charges", "method": {"name": "r²SCAN, with Bader's analysis of the density", "program": "our DFT code", "known_error": "In our tests on over 100 crystals, our DFT code's and VASP's mean charges of an element differed by 0.01 e in the median, and by about 0.3 e at most, in perchlorates, where our DFT code's match a calculation with all the electrons."}, "notes": ["Sites are numbered by element in the order of the structure's list, and are given only where an element's atoms differ by 0.05 e or more.", "A Bader charge is not an oxidation state: in a salt it's usually smaller, and in an alloy it also counts how the atoms share the space.", "Our own script averages the atoms' charges, and gives any maximum of the density on a bond between two like atoms of a non-metal or metalloid to those atoms.", "Electrons between the atoms, as in an electride, count as an atom's unless the density has a maximum there.", "The values leave out spin–orbit coupling."], "structure": {"cell": {"a": 5.088, "b": 12.57, "c": 6.641, "beta": 111.52}, "sites": [["Y", "2a", 0, 0, 0], ["Ir", "2c", 0, 0, 0.5], ["Zn", "2d", 0, 0.5, 0.5], ["Zn", "4e", 0.25, 0.25, 0], ["Zn", "8j", 0.1085, 0.3902, 0.2163], ["Zn", "8j", 0.1581, 0.1753, 0.3555]], "relaxed_in": "r²SCAN", "starting_structure": "a calculated one from the Alexandria database"}, "values": {"mean_charges_e": {"Y": 1.67, "Ir": -1.33, "Zn": -0.03}, "charges_of_unlike_sites_e": {"Zn1": 0.11, "Zn2": -0.19, "Zn3": -0.06, "Zn4": 0.04}, "mean_basin_volumes_Å3": {"Y": 15.9, "Ir": 21.0, "Zn": 14.6}}, "ground_state": {"method": "r²SCAN", "program": "our DFT code", "energy_above_hull_meV_per_atom": 29, "magnetic_order": "none"}, "run_times": {"this_property": ["Our DFT code, r²SCAN single point with Bader charges (13 atoms, 450 k-points): 25 s on 16 vCPUs (AMD EPYC)."]}}